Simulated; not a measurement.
{"formula": "PdIn", "space_group": "Pm-3m", "property": "surface energy and work function", "of": {"face": "(1 0 0)", "termination": "half a plane of In, with Pd at 1.63 Å beneath it as cut"}, "method": {"name": "r²SCAN on a slab", "program": "dft", "known_error": "In our r²SCAN tests, work functions were 0.2 eV too low on average and up to 0.7 (37 faces of 16 crystals), and five elements' mean surface energies within 21% of measurement; compounds' are untested."}, "notes": ["The surface stress is rough: in our test on one face of a metal, it went from 0.8 to 1.9 N/m with the mesh and the thickness.", "The cut leaves half of one plane on each side, and a face that ends in a whole plane can have very different values.", "The cut breaks 37.5 Pd–In (2.83 Å), 28.1 In–In (3.27 Å) and 9.4 Pd–Pd (3.27 Å) bonds per nm², for the two new faces together.", "The slab is bare and stoichiometric. A learned potential (PET-OMat) chose its cut and starting positions, from which r²SCAN relaxed it. A reconstruction may have been missed, and no other thickness was tried.", "The remaining notes are on the crystal's structure and ground state.", "A real form can lie above another if it is made at high pressure or temperature. DFT can also misrank two forms, as r²SCAN puts rutile above anatase, and hcp Co above bcc."], "caution": "The crystal's structure or ground state is in some doubt; see the notes after the results.", "values": {"surface_energy_J_per_m2": 1.25, "work_function_eV": 4.0, "tensile_surface_stress_averaged_over_directions_N_per_m": 1.5, "outer_atoms_move_out_from_slab_middle_A": {"In": -0.18}}, "structure": {"cell": {"a": 3.267}, "sites": [["Pd", "1a", 0, 0, 0], ["In", "1b", 0.5, 0.5, 0.5]], "relaxed_in": "r²SCAN", "starting_structure": "a calculated one from the Materials Project", "slab": {"atoms": 20, "thickness_A": 16.3, "surface_cell": {"a": 4.62, "b": 4.62, "gamma": 90.0}}}, "ground_state": {"method": "r²SCAN", "program": "dft", "energy_above_hull_meV_per_atom": 6, "magnetic_order": "none"}, "notes_on_the_results": {"notes": ["Another cut of this face gives 1.37 J/m², as the mean of its two sides.", "Another cut of this face gives 1.28 J/m².", "The remaining notes are on the crystal's structure and ground state.", "Another structure of this formula, one built by analogy with a form of PdAl, in space group P2_13, lies 6 meV per atom below the crystal."]}, "run_times": {"this_property": ["The learned potential PET-OMat, screening and relaxations of candidate slabs, 3 runs (at most 112 atoms): from 18 s (1 face) to 42 s (7 faces) on 16 vCPUs, summing to 85 s.", "r²SCAN relaxation in a fixed cell, 6 runs (cell with vacuum): from 23 s (10 atoms, 144 k-points, 4 steps) to 96 s (32 atoms, 40 k-points, 4 steps) on 16 vCPUs, summing to 5.3 min.", "r²SCAN single point, 4 runs (cell with vacuum): from 11 s (14 atoms, 204 k-points) to 49 s (32 atoms, 84 k-points) on 16 vCPUs (AMD EPYC), summing to 2.0 min.", "r²SCAN single point, 8 runs: from 4 s (2 atoms, 5,780 k-points) to 35 s (4 atoms, 2,940 k-points) on 4 vCPUs (AMD EPYC), summing to 2.3 min.", "Together these used 2.5 vCPU-hours.", "These runs were for 6 cuts of its faces together."]}}